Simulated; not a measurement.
{"formula": "Sc3Pd2Au2", "space_group": "C2/m", "property": "relaxed structure and formation energy", "method": {"name": "r²SCAN", "program": "our DFT code", "known_error": "On alloys and other crystals with few anions or none in our tests, it missed measured formation enthalpies by 0.05 eV per atom and volumes by 1.5% on average. Its competing phases and elements may have used any of our builds. Put on one zero, their energies agreed within 0.13 meV per atom in nine of ten, but about one magnetic run in fifty ended in another state."}, "notes": ["A learned potential took the relaxation's first steps, and DFT finished it. No distortion of lower symmetry was looked for, except any that an order of spins or orbitals brings, so the crystal may be unstable against one.", "The values with spin–orbit coupling rest on a further run, with no atom moved. All the others leave it out. In our tests on six compounds, our DFT code and VASP differed by 0.01 eV per atom on average in the coupling's effect on the formation energy.", "The hull is built from a list of measured and predicted phases of these elements, in the same method. Most of those were relaxed by a learned potential and then loosely by DFT, which in a few left the potential's cell as it was.", "In our tests the cohesive energies of 22 transition metals missed by 0.4 eV per atom on average, and a compound carries its elements' errors in proportion.", "The states at the Fermi level are averaged over about 0.1 eV.", "A label such as Sc1 counts that element's sites, in the structure's order.", "The formation energy is relative to hcp Sc (ferromagnetic in r²SCAN, unlike the real metal; the moments lower that metal by about 40 meV per Sc atom), fcc Pd (ferromagnetic in r²SCAN, unlike the real metal; the moments lower that metal by about 10 meV per Pd atom) and fcc Au.", "Our list of phases has no other structure of this formula, so none was compared."], "values": {"formation_energy_eV_per_atom": -0.801, "energy_above_hull_meV_per_atom": 93, "cohesive_energy_eV_per_atom": 4.68, "band_gap_eV": 0.0, "states_at_fermi_level_per_eV_per_atom": 0.66, "unenhanced_sommerfeld_coefficient_mJ_per_K2_per_mol_of_atoms": 1.56, "density_g_per_cm3": 9.74, "volume_Å3_per_atom": 18.07, "magnetic_order": "none", "formation_energy_with_spin_orbit_eV_per_atom": -0.818, "band_gap_with_spin_orbit_eV": 0.0, "states_at_fermi_level_with_spin_orbit_per_eV_per_atom": 0.66, "dimensions_of_bonding": 3, "is_polar": false, "nearest_neighbours_Å": {"Sc–Pd": 2.67, "Sc–Au": 2.79}, "neighbours": {"Sc1": "6 Au (4 at 2.79 and 2 at 3.09 Å), 2 Pd at 2.86 Å and 4 Sc at 3.21 Å [cuboctahedron]", "Sc2": "5 Pd (1 at 2.67, 2 at 2.86 and 2 at 3.03 Å), 4 Au (1 at 2.86, 2 at 2.88 and 1 at 3.10 Å) and 3 Sc (1 at 2.97 and 2 at 3.21 Å) [cuboctahedron]", "Pd": "6 Sc (1 at 2.67, 3 at 2.86 and 2 at 3.03 Å), 3 Pd (1 at 2.75 and 2 at 3.04 Å) and 3 Au (2 at 3.01 and 1 at 3.04 Å) [cuboctahedron]", "Au": "7 Sc at 2.79 to 3.10 Å, 3 Pd (2 at 3.01 and 1 at 3.04 Å) and 2 Au at 3.12 Å"}, "lowest_mixture_of_other_formulas": [{"formula": "ScPd", "space_group": "Pm-3m", "share_of_atoms": 0.571, "formation_energy_eV_per_atom": -0.908, "structure_is_from": "the Materials Project"}, {"formula": "ScAu2", "space_group": "I4/mmm", "share_of_atoms": 0.429, "formation_energy_eV_per_atom": -0.874, "structure_is_from": "the Materials Project"}], "energy_above_that_mixture_meV_per_atom": 93}, "structure": {"cell": {"a": 9.024, "b": 4.275, "c": 6.694, "beta": 101.57}, "sites": [["Sc", "2a", 0, 0, 0], ["Sc", "4i", 0.3941, 0, 0.2996], ["Pd", "4i", 0.1316, 0, 0.4264], ["Au", "4i", 0.3081, 0, 0.864]], "relaxed_in": "r²SCAN", "before_relaxation": {"source": "a calculated one from the Alexandria database", "space_group": "C2/m", "cell": {"a": 9.082, "b": 4.308, "c": 6.741, "beta": 101.75}, "sites": [["Sc", "2a", 0, 0, 0], ["Sc", "4i", 0.3951, 0, 0.2991], ["Pd", "4i", 0.1314, 0, 0.426], ["Au", "4i", 0.3081, 0, 0.8626]]}}, "notes_on_the_results": {"notes": ["No lower state came from starting with parallel or opposed spins."]}, "run_times": {"relaxation_and_ground_state": ["The learned potential PET-MAD, first guess at the structure, which DFT may not use (7 atoms): 11 s on 4 vCPUs (AMD EPYC).", "Our DFT code, r²SCAN single point, 12 runs (7 atoms): from 13 s (240 k-points, light settings) to 48 s (240 k-points, spin-polarised, light settings) on 4 vCPUs (Intel Xeon), summing to 5.9 min.", "Our DFT code, r²SCAN single point, 5 runs: from 12 s to 18 s (both of those: 14 atoms, 120 k-points, spin-polarised, light settings) on 16 vCPUs (Intel Xeon), summing to 72 s.", "Our DFT code, r²SCAN relaxation, 2 runs (7 atoms): 11 s (300 k-points, 7 steps) and 43 s (784 k-points, 5 steps) on 16 vCPUs.", "Our DFT code, r²SCAN single point with band energies (7 atoms, 400 k-points, bands at 432 k-points): 16 s on 16 vCPUs (Intel Xeon).", "Our DFT code, r²SCAN single point with density of states (7 atoms, 192 k-points, 1,536-point k-mesh for the density of states): 9 s on 16 vCPUs (Intel Xeon).", "Our DFT code, r²SCAN+SOC single point with density of states (7 atoms, 192 k-points, 1,536-point k-mesh for the density of states): 33 s on 16 vCPUs (Intel Xeon).", "Together these used 73 vCPU-minutes."]}}